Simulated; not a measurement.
{"subject": "A step of wet etching: the Ge–O bond of Ge(OH)₃–OGeH₃, attacked in water by H₃PO₄, with 3 further water molecules", "context": "The cluster is a free molecule that stands for one site of GeO₂, with no lattice to hold it. The etchant is met in hot phosphoric acid. Clusters and etchants are crossed systematically, so this needn't be a workable etch, and one step's rate isn't a film's etch rate.", "cluster_smiles": "[OH][Ge:1]([OH])([OH])[O:2][GeH3]", "etchant_smiles": "[OH:3]P(O)(O)=O", "numbered_atoms": "1 is the centre, 2 leaves it, and 3 or an atom like it attacks. Protons on N, O, S and halogens are free to move, so the names are of the starting forms.", "total_charge": 0, "method": {"search": "A learned potential (OrbMol-v2), with a correction for the solvent that we fitted to DFT, searched at random for the complexes, intermediates and saddles, with protons passing directly or by way of the other molecules. It kept only paths on which the named etchant breaks the named bond, though a water may bind the centre too, and which leave the cluster's other bonds whole. So an attack by another of the molecules, on another bond or on a capping group may be faster. Most of that search ran on a quicker network that we taught to copy the potential, which then refined the lowest. All structures are closed shells, so no path by way of radicals, or of the solid's own electrons and holes, was searched.", "structures_and_vibrations": "B3LYP-D4 in PySCF, in a C-PCM continuum of water with SMD's radii (but at least 2 Å for metals), then converged the lowest candidates, followed each saddle downhill to both its ends by relaxations in short steps, and gave the vibrations, by differences of its forces. Its basis is def2-SVP on H to F, and def2-TZVP on heavier atoms without the main groups' f functions, with diffuse functions on N, chalcogens and halogens. Every structure, vibration and energy here is from DFT or beyond. ", "energies": "Final energies are single points by PySCF, in the def2-TZVPD basis with density fitting, in SMD's continuum of water at 25 °C, with SMD18's radii for Br and I and at least 2 Å for each metal. Elements past Kr have def2's scalar-relativistic core potentials, and there is no other relativity, no spin–orbit coupling and no counterpoise correction. The second continuum is C-PCM, with 1.2 times the van der Waals radii (1.32 Å for H, and at least 2.4 Å for metals) and no surface tensions. The values in a vacuum are on the same structures. There most ions with two or more negative charges don't bind their last electrons, which only the basis holds in. CCSD(T) is a composite estimate of its basis limit in a vacuum, with ωB97M-V's solvation energy added: Hartree–Fock in quadruple zeta, MP2's correlation extrapolated from triple and quadruple zeta (both by PySCF), and Psi4's DLPNO-CCSD(T) less its local MP2 in triple zeta, with its normal cut-offs, but for a tight one on pairs and looser ones on triples. The bases are jun-cc-pV(n+d)Z for H, B to F and Al to Cl, cc-pwCVnZ for the d block, and aug-cc-pwCVnZ less its highest diffuse shell for the heavier p block, with core potentials from Cu on. The d block's outer cores and the heavier p block's d shells are correlated, and other cores are frozen. On 14 small reactions of ours, the local approximation was 0.014 eV (0.6% of their mean size) from canonical CCSD(T) on average, and at most 0.04 eV (3%), and bound every complex a little too weakly.", "charges_and_bond_orders": "Charges, Wiberg's bond orders (both in intrinsic atomic orbitals) and frontier levels are ωB97M-V's in SMD. Atoms are numbered by their lines in that point's own structure, and angles are in degrees.", "free_energies": "A free energy adds to each method's energy the zero-point and thermal terms of a rigid rotor and harmonic oscillator, with Grimme's free-rotor entropy for soft modes, at 1 mol/L. Each state is the lowest arrangement that was found for it, with no symmetry number or entropy of conformers, so values are for one bond. Changes of conformer and of hydrogen bonds, the moves of protons away from an intermediate's centre or within the reactants' and products' complexes, and a metal's uptake of water are all taken to be fast.", "barriers_and_rates": "The barrier is the largest rise in free energy along the path, from the separate reactants, their complex, or any intermediate that is reached before that rise's top. B3LYP-D4, with estimated thermal terms, judges which minima off the path are so reached. But where such a minimum seemed deep enough to raise the barrier, and its way in lay within about 30 kJ/mol of that top, ωB97M-V at 25 °C settles it for all methods. Every method's barrier is along the path that is lowest by ωB97M-V, which needn't be its own lowest. Rates are Eyring's, with no tunnelling or recrossing. The continuum is that of pure water at 25 °C at every temperature, which is a rough stand-in for a hot or concentrated bath, and its own entropy is counted in the energy. Bringing molecules together costs a gas's entropy here, so a barrier from the separate reactants probably grows too fast with temperature, by roughly 15 kJ/mol in 100 K, and these rates give no reliable activation energy."}, "known_errors": "These calculations missed their check against measurements, in every method. On 31 measured rates of molecules in water, ωB97M-V's barriers are 13 kJ/mol (17%) off on average, which is over a hundredfold in rate. It orders 49 of 53 clearly different pairs of molecules' rates rightly, but its differences are about as far off as the measured ones are large. Against 19 etch rates of Si, Ge and their compounds, each taken as one site's barrier, it's 27 kJ/mol (30%) off, and orders only 16 of 21 clear pairs rightly, so it doesn't predict selectivities. Its 22 activation energies are 30 kJ/mol (51%) too low on average. No molecule tested an oxidation, fluoride's attack on Si, or any bond of Si or Ge but Si–O, and nothing tested HfO₂, ZrO₂, a low-k film or any III–V compound but AlN. In our own tests, three new searches in place of the one, with an earlier and less thorough way of following them up, moved 102 barriers by 4 kJ/mol (6%) on average, 13 of them by over 10, and by at most 26. Converging and vibrating the structures again in a triple-zeta basis on every atom moved 21 smaller cases' barriers by 1.2 kJ/mol (1.4%) on average, and by at most 4. The forces leave out the grid's response. Adding it, on a finer grid, moved 34 structures' free energies by 0.3 kJ/mol on average (0.4% of a typical barrier), and by at most 3.", "separate_reactants": {"about": "The zero of every level is the cluster alone at 1 mol/L, and the etchant together with its waters at 1 mol/L, each in the continuum.", "cluster": {"centre": "Ge2", "centre's_charge": 1.78, "centre's_neighbours": [{"atoms": "Ge2–O5", "group": "O(Ge), which leaves", "length_ang": 1.753, "bond_order": 0.81, "charge": -0.94, "hydrogen_bonds_accepted": 0}, {"atoms": "Ge2–O1", "group": "OH", "length_ang": 1.778, "bond_order": 0.77, "charge": -0.87, "hydrogen_bonds_accepted": 0, "angle_from_the_leaving_atom": 114}, {"atoms": "Ge2–O3", "group": "OH", "length_ang": 1.778, "bond_order": 0.76, "charge": -0.87, "hydrogen_bonds_accepted": 0, "angle_from_the_leaving_atom": 114}, {"atoms": "Ge2–O4", "group": "OH", "length_ang": 1.779, "bond_order": 0.77, "charge": -0.87, "hydrogen_bonds_accepted": 0, "angle_from_the_leaving_atom": 103}], "highest_filled_eV": -10.883, "lowest_empty_eV": 0.507}, "etchant_with_its_waters": {"molecules": "H₃PO₄ + 3 H₂O", "highest_filled_eV": -11.023, "imaginary_modes_counted_as_real_per_cm": ["14i"]}}, "mechanism": "associative: the centre takes a new group, and the bond breaks afterwards", "lowest_path_found": [{"point": "the reactants' complex", "molecules": "Ge₂H₆O₄ + H₃PO₄ + 3 H₂O", "free_energy_at_25_C_kJ_per_mol": {"ωB97M-V": 17.3, "PBE0-D3(BJ)": 9.8, "r²SCAN-D4": 9.0, "LC-ωPBE-D3(BJ)": 18.2, "ωB97M-V in C-PCM": 19.7}, "energy_without_thermal_terms_by_ωB97M-V_kJ_per_mol": -54.0, "centre": "Ge2", "centre's_charge": 1.78, "centre's_neighbours": [{"atoms": "Ge2–O5", "group": "O(Ge), which leaves", "length_ang": 1.775, "bond_order": 0.74, "charge": -0.9, "hydrogen_bonds_accepted": 1}, {"atoms": "Ge2–O1", "group": "OH", "length_ang": 1.773, "bond_order": 0.79, "charge": -0.86, "hydrogen_bonds_accepted": 0, "angle_from_the_leaving_atom": 111}, {"atoms": "Ge2–O3", "group": "OH", "length_ang": 1.783, "bond_order": 0.74, "charge": -0.83, "hydrogen_bonds_accepted": 1, "angle_from_the_leaving_atom": 104}, {"atoms": "Ge2–O4", "group": "OH", "length_ang": 1.761, "bond_order": 0.81, "charge": -0.88, "hydrogen_bonds_accepted": 0, "angle_from_the_leaving_atom": 113}], "imaginary_modes_counted_as_real_per_cm": ["3i"]}, {"point": "saddle 1", "what": "Between the two ends of its descents, Ge2–O11 forms.", "unstable_mode_per_cm": "86i", "that_mode_mostly_changes": ["Ge2–O11"], "free_energy_at_25_C_kJ_per_mol": {"ωB97M-V": 29.1, "PBE0-D3(BJ)": 27.5, "r²SCAN-D4": 21.4, "LC-ωPBE-D3(BJ)": 31.6, "ωB97M-V in C-PCM": 24.6}, "energy_without_thermal_terms_by_ωB97M-V_kJ_per_mol": -45.5, "centre": "Ge2", "centre's_charge": 1.75, "centre's_neighbours": [{"atoms": "Ge2–O5", "group": "O(Ge), which leaves", "length_ang": 1.792, "bond_order": 0.71, "charge": -0.89, "hydrogen_bonds_accepted": 2}, {"atoms": "Ge2–O1", "group": "OH", "length_ang": 1.795, "bond_order": 0.73, "charge": -0.83, "hydrogen_bonds_accepted": 1, "angle_from_the_leaving_atom": 113}, {"atoms": "Ge2–O3", "group": "OH", "length_ang": 1.801, "bond_order": 0.72, "charge": -0.88, "hydrogen_bonds_accepted": 0, "angle_from_the_leaving_atom": 104}, {"atoms": "Ge2–O4", "group": "OH", "length_ang": 1.771, "bond_order": 0.79, "charge": -0.86, "hydrogen_bonds_accepted": 0, "angle_from_the_leaving_atom": 116}, {"atoms": "Ge2–O11", "group": "O(P)", "length_ang": 2.453, "bond_order": 0.17, "charge": -1.03, "hydrogen_bonds_accepted": 0, "angle_from_the_leaving_atom": 82}]}, {"point": "intermediate 1", "what": "an adduct", "molecules": "Ge₂H₉PO₈ + 3 H₂O", "free_energy_at_25_C_kJ_per_mol": {"ωB97M-V": 22.7, "PBE0-D3(BJ)": 18.5, "r²SCAN-D4": 10.4, "LC-ωPBE-D3(BJ)": 23.2, "ωB97M-V in C-PCM": 12.5}, "energy_without_thermal_terms_by_ωB97M-V_kJ_per_mol": -51.4, "centre": "Ge2", "centre's_charge": 1.73, "centre's_neighbours": [{"atoms": "Ge2–O5", "group": "O(Ge), which leaves", "length_ang": 1.805, "bond_order": 0.69, "charge": -0.9, "hydrogen_bonds_accepted": 1}, {"atoms": "Ge2–O1", "group": "OH", "length_ang": 1.809, "bond_order": 0.71, "charge": -0.83, "hydrogen_bonds_accepted": 1, "angle_from_the_leaving_atom": 117}, {"atoms": "Ge2–O3", "group": "OH", "length_ang": 1.849, "bond_order": 0.64, "charge": -0.91, "hydrogen_bonds_accepted": 0, "angle_from_the_leaving_atom": 97}, {"atoms": "Ge2–O4", "group": "OH", "length_ang": 1.807, "bond_order": 0.7, "charge": -0.84, "hydrogen_bonds_accepted": 1, "angle_from_the_leaving_atom": 118}, {"atoms": "Ge2–O11", "group": "O(P)", "length_ang": 2.02, "bond_order": 0.4, "charge": -0.97, "hydrogen_bonds_accepted": 0, "angle_from_the_leaving_atom": 88}]}, {"point": "saddle 2", "what": "Between the two ends of its descents, H21 moves from O7 to O5.", "unstable_mode_per_cm": "644i", "that_mode_mostly_changes": ["O7–H21", "O5–H21"], "free_energy_at_25_C_kJ_per_mol": {"ωB97M-V": 26.9, "PBE0-D3(BJ)": 20.5, "r²SCAN-D4": 11.7, "LC-ωPBE-D3(BJ)": 25.5, "ωB97M-V in C-PCM": 20.8}, "energy_without_thermal_terms_by_ωB97M-V_kJ_per_mol": -43.3, "centre": "Ge2", "centre's_charge": 1.74, "centre's_neighbours": [{"atoms": "Ge2–O5", "group": "OH(Ge), which leaves", "length_ang": 1.846, "bond_order": 0.6, "charge": -0.82, "hydrogen_bonds_accepted": 0}, {"atoms": "Ge2–O1", "group": "OH", "length_ang": 1.807, "bond_order": 0.71, "charge": -0.83, "hydrogen_bonds_accepted": 1, "angle_from_the_leaving_atom": 117}, {"atoms": "Ge2–O3", "group": "OH", "length_ang": 1.845, "bond_order": 0.65, "charge": -0.9, "hydrogen_bonds_accepted": 0, "angle_from_the_leaving_atom": 93}, {"atoms": "Ge2–O4", "group": "OH", "length_ang": 1.804, "bond_order": 0.71, "charge": -0.84, "hydrogen_bonds_accepted": 1, "angle_from_the_leaving_atom": 118}, {"atoms": "Ge2–O11", "group": "O(P)", "length_ang": 1.964, "bond_order": 0.46, "charge": -0.97, "hydrogen_bonds_accepted": 0, "angle_from_the_leaving_atom": 88}], "other_changing_bonds": [{"atoms": "O5–H21", "length_ang": 1.184, "bond_order": 0.43}, {"atoms": "O7–H21", "length_ang": 1.227, "bond_order": 0.4}]}, {"point": "intermediate 2", "what": "an adduct", "molecules": "Ge₂H₉PO₈ + 3 H₂O", "free_energy_at_25_C_kJ_per_mol": {"ωB97M-V": 26.2, "PBE0-D3(BJ)": 26.2, "r²SCAN-D4": 18.5, "LC-ωPBE-D3(BJ)": 29.2, "ωB97M-V in C-PCM": 23.6}, "energy_without_thermal_terms_by_ωB97M-V_kJ_per_mol": -53.9, "centre": "Ge2", "centre's_charge": 1.74, "centre's_neighbours": [{"atoms": "Ge2–O5", "group": "OH(Ge), which leaves", "length_ang": 2.032, "bond_order": 0.4, "charge": -0.78, "hydrogen_bonds_accepted": 0}, {"atoms": "Ge2–O1", "group": "OH", "length_ang": 1.79, "bond_order": 0.76, "charge": -0.87, "hydrogen_bonds_accepted": 0, "angle_from_the_leaving_atom": 88}, {"atoms": "Ge2–O3", "group": "OH", "length_ang": 1.791, "bond_order": 0.74, "charge": -0.86, "hydrogen_bonds_accepted": 0, "angle_from_the_leaving_atom": 83}, {"atoms": "Ge2–O4", "group": "OH", "length_ang": 1.849, "bond_order": 0.63, "charge": -0.86, "hydrogen_bonds_accepted": 1, "angle_from_the_leaving_atom": 178}, {"atoms": "Ge2–O11", "group": "O(P)", "length_ang": 1.828, "bond_order": 0.6, "charge": -0.95, "hydrogen_bonds_accepted": 0, "angle_from_the_leaving_atom": 88}]}, {"point": "saddle 3", "what": "Between the two ends of its descents, Ge2–O5 breaks.", "unstable_mode_per_cm": "79i", "that_mode_mostly_changes": ["Ge2–O5"], "free_energy_at_25_C_kJ_per_mol": {"ωB97M-V": 34.2, "PBE0-D3(BJ)": 35.4, "r²SCAN-D4": 28.8, "LC-ωPBE-D3(BJ)": 39.8, "ωB97M-V in C-PCM": 29.5}, "energy_without_thermal_terms_by_ωB97M-V_kJ_per_mol": -47.4, "centre": "Ge2", "centre's_charge": 1.76, "centre's_neighbours": [{"atoms": "Ge2–O5", "group": "OH(Ge), which leaves", "length_ang": 2.491, "bond_order": 0.16, "charge": -0.83, "hydrogen_bonds_accepted": 0}, {"atoms": "Ge2–O1", "group": "OH", "length_ang": 1.762, "bond_order": 0.81, "charge": -0.86, "hydrogen_bonds_accepted": 0, "angle_from_the_leaving_atom": 83}, {"atoms": "Ge2–O3", "group": "OH", "length_ang": 1.77, "bond_order": 0.8, "charge": -0.85, "hydrogen_bonds_accepted": 0, "angle_from_the_leaving_atom": 76}, {"atoms": "Ge2–O4", "group": "OH", "length_ang": 1.805, "bond_order": 0.7, "charge": -0.84, "hydrogen_bonds_accepted": 1, "angle_from_the_leaving_atom": 175}, {"atoms": "Ge2–O11", "group": "O(P)", "length_ang": 1.805, "bond_order": 0.63, "charge": -0.94, "hydrogen_bonds_accepted": 0, "angle_from_the_leaving_atom": 80}]}, {"point": "the products' complex", "molecules": "GeH₅PO₇ + GeH₄O + 3 H₂O", "free_energy_at_25_C_kJ_per_mol": {"ωB97M-V": 18.6, "PBE0-D3(BJ)": 10.1, "r²SCAN-D4": 10.2, "LC-ωPBE-D3(BJ)": 18.7, "ωB97M-V in C-PCM": 18.4}, "energy_without_thermal_terms_by_ωB97M-V_kJ_per_mol": -51.9, "centre": "Ge2", "centre's_charge": 1.8, "centre's_neighbours": [{"atoms": "Ge2–O5", "group": "OH(Ge), which leaves", "length_ang": 3.656, "bond_order": 0, "charge": -0.8, "hydrogen_bonds_accepted": 2}, {"atoms": "Ge2–O1", "group": "OH", "length_ang": 1.757, "bond_order": 0.82, "charge": -0.88, "hydrogen_bonds_accepted": 0}, {"atoms": "Ge2–O3", "group": "OH", "length_ang": 1.754, "bond_order": 0.82, "charge": -0.89, "hydrogen_bonds_accepted": 0}, {"atoms": "Ge2–O4", "group": "OH", "length_ang": 1.775, "bond_order": 0.77, "charge": -0.83, "hydrogen_bonds_accepted": 1}, {"atoms": "Ge2–O11", "group": "O(P)", "length_ang": 1.799, "bond_order": 0.65, "charge": -0.95, "hydrogen_bonds_accepted": 0}], "imaginary_modes_counted_as_real_per_cm": ["18i"]}], "barrier": {"at_25_C_kJ_per_mol": {"ωB97M-V": 34.2, "PBE0-D3(BJ)": 35.4, "r²SCAN-D4": 28.8, "LC-ωPBE-D3(BJ)": 39.8, "ωB97M-V in C-PCM": 29.5}, "range_over_the_methods_kJ_per_mol": 11.0, "that_range_as_percent_of_ωB97M-V's_barrier": 32, "by_ωB97M-V_it_runs": "from the separate reactants to saddle 3", "its_parts_by_ωB97M-V_kJ_per_mol": {"energy_in_a_vacuum": -151.7, "the_continuum": 104.3, "zero_point_energy": 15.2, "thermal_enthalpy": -6.5, "minus_T_times_entropy": 73.0}, "the_same_rise_by_the_structures'_B3LYP-D4_kJ_per_mol": 27.8}, "rates": [{"celsius": 25, "barrier_by_ωB97M-V_kJ_per_mol": 34.2, "log10_of_the_rate_per_second_with_1_mol_per_L_of_etchant": {"ωB97M-V": 6.8, "PBE0-D3(BJ)": 6.6, "r²SCAN-D4": 7.7, "LC-ωPBE-D3(BJ)": 5.8, "ωB97M-V in C-PCM": 7.6}, "log10_of_the_dilute_rate_constant_from_the_separate_reactants_by_ωB97M-V_L_per_mol_s": 6.8}, {"celsius": 80, "barrier_by_ωB97M-V_kJ_per_mol": 47.4, "log10_of_the_rate_per_second_with_1_mol_per_L_of_etchant": {"ωB97M-V": 5.9, "PBE0-D3(BJ)": 5.7, "r²SCAN-D4": 6.7, "LC-ωPBE-D3(BJ)": 5.0, "ωB97M-V in C-PCM": 6.6}}, {"celsius": 160, "barrier_by_ωB97M-V_kJ_per_mol": 66.4, "log10_of_the_rate_per_second_with_1_mol_per_L_of_etchant": {"ωB97M-V": 5.0, "PBE0-D3(BJ)": 4.8, "r²SCAN-D4": 5.6, "LC-ωPBE-D3(BJ)": 4.3, "ωB97M-V in C-PCM": 5.5}}], "net_reaction": {"about": "That bond's reaction with the neutral reagent, between separate molecules in the continuum with no explicit water, each at 1 mol/L but for water, which is pure. Against eight measured equilibria, ωB97M-V's net reactions are 28 kJ/mol (109%) too favourable for the four in which HF replaces a borate's OH, and 6 (47%) off on average for the rest.", "smiles": "O=P(O)(O)O + [OH][Ge]([OH])([OH])[O][GeH3] >> O=P(O)(O)[O][Ge]([OH])([OH])[OH] + [OH][GeH3]", "free_energy_at_25_C_kJ_per_mol": {"ωB97M-V": 4.8, "PBE0-D3(BJ)": 3.7, "r²SCAN-D4": 5.0, "LC-ωPBE-D3(BJ)": 4.8, "CCSD(T)": 6.6, "ωB97M-V in C-PCM": 8.1}, "energy_without_thermal_terms_by_ωB97M-V_kJ_per_mol": -1.9}, "starts_in_the_search": 10368, "series": ["Ge–OGeH₃, with OH or Cl on the centre, in which what changes is the number of Cl groups on the centre", "Ge(OH)–OGeH₃, with OH or OGeH₃ on the centre, in which what changes is the number of OGeH₃ groups on the centre", "Ge–OGeH₃, with GeH₃ or OH on the centre, in which what changes is the number of OH groups on the centre", "Ge(OH)₃ bound to a bridge or a halogen, in which what changes is the group that leaves", "Ge(OH)₃–OGeH₃ with each etchant"], "structures_ang": {"the separate cluster": ["O 0.751 0.957 1.778", "Ge 0.518 -0.441 0.703", "O 2.046 -0.387 -0.206", "O 0.277 -1.965 1.586", "O -0.917 -0.340 -0.299", "Ge -1.359 0.875 -1.596", "H -0.001 1.093 2.377", "H 2.109 -1.090 -0.872", "H 0.998 -2.139 2.215", "H -2.833 0.562 -1.876", "H -1.140 2.277 -1.008", "H -0.447 0.598 -2.801"], "the reactants' complex": ["O 0.408 -2.183 2.914", "Ge 0.486 -1.086 1.525", "O -0.990 -1.128 0.525", "O 1.911 -1.636 0.649", "O 0.605 0.602 2.058", "Ge 1.159 1.265 3.690", "O -0.287 1.411 -1.883", "P -1.013 2.196 -0.716", "O 0.132 2.475 0.320", "O -2.042 1.193 -0.069", "O -1.681 3.442 -1.146", "O 1.712 -0.546 -1.828", "O -0.513 -2.151 -1.919", "O -1.717 -0.147 -3.348", "H -0.314 -1.965 3.527", "H -0.856 -1.605 -0.341", "H 1.156 0.263 -1.823", "H 1.085 2.778 3.471", "H 2.584 0.744 3.915", "H 0.160 0.745 4.731", "H -0.901 0.862 -2.492", "H 0.343 1.727 0.972", "H -1.665 0.286 0.173", "H 1.950 -1.234 -0.256", "H 2.438 -0.379 -2.448", "H 0.391 -1.772 -2.023", "H -0.435 -3.102 -2.090", "H -2.667 -0.067 -3.166", "H -1.437 -0.992 -2.921"], "saddle 1": ["O -1.289 -0.651 -2.254", "Ge -0.268 0.705 -1.672", "O 0.528 1.304 -3.173", "O -1.014 2.245 -1.218", "O 1.090 0.165 -0.634", "Ge 2.815 -0.173 -1.223", "O 0.231 -1.290 1.348", "P -1.280 -0.835 1.421", "O -1.564 -0.358 2.876", "O -2.171 -2.116 1.327", "O -1.548 0.178 0.353", "O -2.151 -2.971 -1.102", "O -0.114 1.604 3.604", "O 1.387 2.122 1.422", "H -1.207 -0.736 -3.219", "H 0.459 1.811 2.815", "H -1.491 2.116 -0.380", "H 2.689 -1.019 -2.495", "H 3.411 -0.933 -0.035", "H 3.466 1.193 -1.465", "H 0.690 -0.801 0.596", "H 0.891 0.590 -3.720", "H -1.802 -2.165 -1.558", "H 0.500 1.353 4.312", "H -1.477 -3.655 -1.236", "H -2.188 -2.520 0.384", "H -0.979 0.433 3.198", "H 1.253 1.446 0.724", "H 1.131 2.959 1.005"], "intermediate 1": ["O -1.479 -0.645 -2.236", "Ge -0.267 0.407 -1.401", "O 0.586 1.017 -2.924", "O -0.650 2.092 -0.874", "O 1.158 -0.419 -0.663", "Ge 2.917 0.016 -0.954", "O 0.338 -1.576 1.416", "P -1.146 -1.077 1.390", "O -1.511 -0.501 2.778", "O -2.111 -2.286 1.244", "O -1.305 -0.077 0.263", "O -2.325 -2.991 -1.192", "O -0.065 1.405 3.563", "O 0.878 2.629 1.372", "H -1.345 -0.613 -3.197", "H 0.283 1.877 2.753", "H -0.346 2.715 -1.555", "H 3.296 -0.481 -2.354", "H 3.633 -0.754 0.164", "H 3.041 1.538 -0.803", "H 0.831 -1.177 0.603", "H 0.923 0.292 -3.471", "H -1.995 -2.169 -1.644", "H -0.572 2.068 4.057", "H -1.695 -3.689 -1.430", "H -2.204 -2.634 0.272", "H -0.924 0.298 3.117", "H 0.309 2.460 0.583", "H 1.746 2.273 1.126"], "saddle 2": ["O -1.529 -0.680 -2.236", "Ge -0.373 0.407 -1.372", "O 0.577 0.961 -2.853", "O -0.752 2.110 -0.910", "O 1.097 -0.392 -0.594", "Ge 2.884 0.033 -0.892", "O 0.308 -1.509 1.375", "P -1.150 -1.041 1.404", "O -1.522 -0.400 2.771", "O -2.158 -2.230 1.310", "O -1.380 -0.058 0.249", "O -2.450 -2.976 -1.124", "O 0.005 1.484 3.521", "O 0.821 2.746 1.287", "H -1.359 -0.675 -3.192", "H 0.337 1.943 2.699", "H -0.438 2.710 -1.606", "H 3.232 -0.523 -2.274", "H 3.566 -0.710 0.261", "H 2.978 1.557 -0.785", "H 0.827 -0.982 0.396", "H 0.881 0.219 -3.398", "H -2.096 -2.179 -1.598", "H 0.796 1.131 3.958", "H -1.860 -3.706 -1.368", "H -2.281 -2.592 0.355", "H -0.890 0.359 3.090", "H 0.230 2.540 0.525", "H 1.699 2.450 0.999"], "intermediate 2": ["O 0.114 -0.004 -2.631", "Ge 0.753 -0.827 -1.176", "O 2.472 -1.268 -0.937", "O 0.152 -2.491 -1.713", "O 1.388 0.989 -0.523", "Ge 2.670 1.253 0.805", "O -1.484 0.078 2.281", "P -1.635 -0.462 0.816", "O -2.508 -1.740 1.038", "O -2.219 0.530 -0.134", "O -0.219 -0.954 0.367", "O -0.627 2.668 -0.301", "O -0.543 2.492 2.443", "O -2.119 -3.512 -0.764", "H 0.371 0.931 -2.667", "H -0.510 2.752 1.493", "H 0.342 -2.661 -2.648", "H 4.014 1.139 0.086", "H 2.426 0.169 1.856", "H 2.359 2.668 1.305", "H 0.657 1.678 -0.478", "H 2.590 -2.221 -1.083", "H -0.821 3.341 -0.970", "H -1.102 1.020 2.364", "H 0.381 2.496 2.738", "H -1.338 1.976 -0.357", "H -2.385 -2.479 0.330", "H -1.915 -4.379 -0.382", "H -1.262 -3.184 -1.159"], "saddle 3": ["O -0.100 0.202 -1.930", "Ge 0.639 -1.070 -0.960", "O 2.335 -1.568 -1.040", "O -0.113 -2.505 -1.756", "O 1.871 0.848 0.043", "Ge 2.637 2.187 -0.949", "O -1.067 -0.230 2.797", "P -1.321 -0.911 1.501", "O -2.021 -2.291 1.702", "O -2.274 -0.126 0.523", "O 0.030 -1.159 0.738", "O -1.158 2.126 -0.209", "O 0.366 1.998 2.044", "O -2.279 -3.574 -0.497", "H -0.336 0.993 -1.394", "H 0.688 2.610 2.723", "H 0.503 -3.254 -1.802", "H 3.297 1.436 -2.108", "H 3.655 2.890 -0.038", "H 1.526 3.141 -1.411", "H 1.392 1.219 0.822", "H 2.878 -0.917 -0.564", "H -1.679 2.918 -0.410", "H -0.118 1.275 2.510", "H -0.622 2.328 0.595", "H -1.934 0.780 0.233", "H -2.171 -2.828 0.835", "H -3.090 -3.331 -0.971", "H -1.535 -3.187 -1.028"], "the products' complex": ["O 1.282 -0.469 -1.600", "Ge 0.437 -1.739 -0.726", "O 1.440 -2.718 0.329", "O -0.416 -2.799 -1.866", "O 0.950 1.856 -0.302", "Ge 1.682 3.452 -0.845", "O -1.949 0.677 1.754", "P -1.899 0.086 0.392", "O -3.275 -0.497 -0.053", "O -1.499 1.105 -0.739", "O -0.852 -1.090 0.347", "O 2.213 -1.183 2.392", "O 0.736 1.154 2.321", "O -3.119 -2.145 -2.017", "H 1.252 0.406 -1.122", "H 0.901 1.802 3.023", "H 0.008 -2.847 -2.739", "H 1.398 3.463 -2.350", "H 3.179 3.392 -0.512", "H 0.952 4.565 -0.081", "H 1.003 1.697 0.676", "H 1.752 -2.179 1.114", "H 1.665 -0.361 2.404", "H -0.242 1.027 2.289", "H 2.041 -1.612 3.245", "H -0.571 1.498 -0.615", "H -3.245 -1.153 -0.844", "H -3.644 -2.945 -1.856", "H -2.179 -2.443 -2.017"]}, "run_times": ["search by a learned potential (OrbMol-v2) plus a model of solvation (29 atoms): 739 s on 32 vCPUs (Intel Xeon).", "convergence of saddles, with the descents to their ends, by B3LYP-D4 in C-PCM water, in PySCF, 4 runs (29 atoms): 703 to 1,504 s each on 16 vCPUs (AMD EPYC).", "relaxation of the lowest candidates by B3LYP-D4 in C-PCM water, in PySCF, 4 runs (29 atoms): 580 to 799 s each on 16 vCPUs (AMD EPYC).", "vibrations by B3LYP-D4 in C-PCM water, in PySCF, 7 runs (29 atoms): 941 to 1,558 s each on 32 vCPUs (AMD EPYC, Intel Xeon).", "def2-TZVPD single points in PySCF, in four functionals in SMD water, and in ωB97M-V also in C-PCM and a vacuum, 9 runs (29 atoms): 788 to 1,172 s each on 8 vCPUs (AMD EPYC, Intel Xeon).", "search by a learned potential (OrbMol-v2) plus a model of solvation, 3 runs (12 to 17 atoms): 112 to 428 s each on 16 vCPUs (AMD EPYC, Intel Xeon).", "relaxation of the lowest candidates by B3LYP-D4 in C-PCM water, in PySCF, 4 runs (6 to 17 atoms): 22 to 276 s each on 4 vCPUs (AMD EPYC).", "vibrations by B3LYP-D4 in C-PCM water, in PySCF, 3 runs (12 to 17 atoms): 163 to 235 s each on 16 vCPUs (AMD EPYC, Intel Xeon).", "search by a learned potential (OrbMol-v2) plus a model of solvation, 2 runs (6 to 8 atoms): 14 to 161 s each on 4 vCPUs (AMD EPYC).", "vibrations by B3LYP-D4 in C-PCM water, in PySCF, 2 runs (6 to 8 atoms): 29 to 79 s each on 4 vCPUs (AMD EPYC).", "relaxation of the lowest candidates by B3LYP-D4 in C-PCM water, in PySCF (14 atoms): 247 s on 8 vCPUs (Intel Xeon).", "def2-TZVPD single points in PySCF, in four functionals in SMD water, and in ωB97M-V also in C-PCM and a vacuum, 5 runs (6 to 17 atoms): 35 to 298 s each on 4 vCPUs (AMD EPYC)."]}